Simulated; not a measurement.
{"formula": "Y3Ag4AsS8", "space_group": "R-3m", "property": "band gap under pressure", "method": {"name": "r²SCAN, from cells of slightly less and more volume with the shape and atoms relaxed, at 0 K", "program": "dft", "known_error": "In our tests of r²SCAN on nine mostly stiff crystals without moments, the gap's dE/d ln V was on average 1.0 eV from the measured one and its dE/dP 7 meV per GPa, though a soft crystal's error per GPa can be many times that."}, "notes": ["The remaining notes are on the crystal's structure and ground state.", "r²SCAN puts Cu's and Ag's filled d levels too high, so such a compound's gap is typically 0.6 to 1.1 eV too narrow, and can close."], "structure": {"cell": {"a": 7.889, "c": 18.601}, "sites": [["Ag", "3a", 0, 0, 0], ["Ag", "9e", 0.5, 0, 0], ["Y", "9d", 0.5, 0, 0.5], ["As", "3b", 0, 0, 0.5], ["S", "6c", 0, 0, 0.2464], ["S", "18h", 0.1607, 0.8393, 0.5789]], "relaxed_in": "r²SCAN", "starting_structure": "a calculated one from the Alexandria database"}, "values": {"gap_slope_with_pressure_meV_per_GPa": -29.1, "gap_slope_with_log_volume_eV": 2.02, "least_direct_gap_slope_with_log_volume_eV": null, "hydrostatic_bulk_modulus_GPa": 69.3}, "ground_state": {"method": "r²SCAN", "program": "dft", "energy_above_hull_meV_per_atom": 72, "band_gap_eV": 0.81, "magnetic_order": "none"}, "notes_on_the_results": {"notes": ["With 2% less and more volume (steps of 0.02 in ln V), and the shape and atoms relaxed, the pressure changes by +1.45 and −1.32 GPa, which is a bulk modulus of 69.3 GPa. Each 1% of volume changes a by 0.22% and c by 0.56%.", "The r²SCAN gap changes by −43 meV when squeezed and by +37 meV when stretched, so dE/d ln V is 2.02 eV and dE/dP is −29.1 meV per GPa.", "The least direct gap is given no slope, since the cell folds the bands of a smaller one."]}, "run_times": {"this_property": ["r²SCAN relaxation in a fixed cell, 5 runs (16 atoms, 5×5×5 k-mesh): from 5 s (1 step) to 13 s (3 steps) on 16 vCPUs (AMD EPYC), summing to 52 s.", "r²SCAN single point with band energies, 3 runs (16 atoms, 4×4×4 k-mesh, bands at 15 k-points): 13 to 14 s each on 4 vCPUs (AMD EPYC), summing to 40 s.", "Together these used 17 vCPU-minutes."]}}